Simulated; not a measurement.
{"formula": "MnSe2Br", "space_group": "C2/m", "property": "magnetocrystalline anisotropy and orbital moments", "method": {"name": "r²SCAN with spin–orbit coupling, in the projected form, by second variation, summed by tetrahedra", "program": "dft", "known_error": "On 20 ferromagnetic metals in our tests, given their measured structures and orders, it had the measured easy direction for 16 and the anisotropy constant within a factor of two for 10, but another order can reverse its sign. r²SCAN has no unique form for spins that can tilt. On 60 random magnets with small cells, in the DFT code but with smearing, older PAW data and coarser k-meshes, the spin–orbit part in its multicollinear form, which we trust less, differed from the projected form's by a median of 21%, and had the other sign for 6. In the projected form, second variation came within 10% of self-consistent runs for 56 of the 58 of those that had both."}, "notes": ["These values belong to the calculated collinear order, which may well not be the real one, and another order would have others.", "The anisotropy field is 2K/M, the magnetic hardness is √(K/μ₀M²), and the bound on the energy product is for a coercivity as large as that field.", "The anisotropy is for 0 K, and includes the dipolar energy. We haven't tested the orbital moments against measurements.", "An element's sites are numbered as they come in the structure.", "The remaining notes are on the crystal's structure and ground state.", "Without a U, r²SCAN+rVV10 can turn an insulating sulfide or selenide with moments into a metal, as r²SCAN did GaV₄S₈ in our tests, though most such metals had no gap in HSE06 either.", "r²SCAN+rVV10 can give a metal moments that are too large, or that the real one lacks, and can choose the wrong order."], "caution": "The crystal's structure or ground state is in some doubt; see the notes after the results.", "structure": {"cell": {"a": 13.082, "b": 3.604, "c": 9.864, "beta": 126.13}, "sites": [["Mn", "4i", 0.2358, 0, 0.1459], ["Se", "4i", 0.1275, 0, 0.8417], ["Se", "4i", 0.4058, 0, 0.8611], ["Br", "4i", 0.3407, 0, 0.4389]], "relaxed_in": "r²SCAN+rVV10", "starting_structure": "a calculated one from the Open Quantum Materials Database"}, "values": {"anisotropy_constant_MJ_per_m3": 0.26, "anisotropy_energy_meV_per_magnetic_atom": 0.15, "easy_axis": "[1 0.27 0.95]", "hard_axis": "[−0.15 −0.26 1]", "direction_is_clear_of_the_k_point_error": true, "anisotropy_field_T": 1.8, "magnetic_hardness_parameter": 1.53, "bound_on_the_energy_product_kJ_per_m3": 28, "spin_magnetisation_T": 0.38, "orbital_moments_μB": {"spins along [1 0.27 0.95]": {"Mn": 0.034, "Se1": 0.017, "Se2": 0.015, "Br": -0.006}, "spins along [−0.03 1 0]": {"Mn": 0.033, "Se1": 0.015, "Se2": 0.003, "Br": -0.005}}}, "ground_state": {"method": "r²SCAN+rVV10", "program": "dft", "energy_above_hull_meV_per_atom": 97, "magnetic_order": "ferromagnetic", "kind_of_order_is_decided_in_this_method": false}, "notes_on_the_results": {"notes": ["Spin–orbit coupling is added to the collinear state by second variation. In r²SCAN the spin moments within atomic spheres are Mn 3.21, Se1 −0.23, Se2 −0.09, Br 0.04 μB.", "The easiest direction is [1 0.27 0.95]. Spins along [−0.03 1 0] cost 0.155 meV per magnetic atom more, and along [−0.15 −0.26 1], the hardest, 0.328. The barrier between the first two is K = 0.264 MJ/m³, to within about 0.062 from the k-points and how they are summed.", "In meV per magnetic atom, the energy along [−0.03 1 0] less that along [1 0.27 0.95] is made of +0.118 from spin–orbit coupling in second variation with smearing, +0.072 from removing the smearing and −0.036 from the dipolar fields between the atoms (without a sample's shape). Half the change in each element's spin–orbit energy is Mn −0.047, Se +0.191, Br −0.072. That splits what two elements cause together equally between them, and would add up to the first part if second order were exact. Here the shares add up to +0.072, which is far from it, so they are at best a rough guide to which element causes the anisotropy.", "Orbital moments are means over a site's atoms, projected on orthogonalised (Löwdin) atomic orbitals, in second variation, and positive where parallel to the atom's spin.", "The dipolar part is summed over the spin density of the run without spin–orbit coupling. It leaves out each atom's field on itself, taking an atom to be all the points that lie nearest to it. With touching spheres as the atoms, it would be −0.035 meV per magnetic atom, in place of −0.036.", "In its projected form, r²SCAN sees the spin density only along the direction that is being tested, so a tilt of the spins away from that direction has no exchange field.", "The finest k-mesh has 1,760 points. The directions' energies are summed on it by tetrahedra, which have no smearing but converge more slowly with the k-mesh. The density, the spin and orbital moments and the elements' shares have a Gaussian smearing of 0.1 eV. The PAW data and the cutoff, of 528 eV, are the defaults of the DFT code.", "The remaining notes are on the crystal's structure and ground state.", "The crystal's relaxation began in space group P-1 with 8 atoms in the primitive cell, and ended within 0.03 Å of the higher symmetry of space group C2/m.", "The magnetic order is undecided, since the lowest states are too close to rank with confidence.", "The gap depends on the order: in r²SCAN+rVV10 and on the same k-points, another state, with opposed spins and no net moment, has a gap of 0.37 eV."]}, "run_times": {"this_property": ["r²SCAN single point (8 atoms, 220 k-points, spin-polarised): 32 s on 8 vCPUs (Intel Xeon).", "NumPy and SciPy, dipolar sum over the spin density: 3 s on 8 vCPUs (Intel Xeon).", "r²SCAN single point with force-theorem magnetic anisotropy, continued from the converged state (8 atoms, 220 k-points, 1,760-point k-mesh for the non-self-consistent bands, spin-polarised): 4.5 min on 8 vCPUs (Intel Xeon).", "Together these used 40 vCPU-minutes."]}}